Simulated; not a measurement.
{"property": "hyperfine couplings of a paramagnetic defect, as ESR and ENDOR would see them", "host": "SiGe, ordered as zinc blende (the real alloy is random)", "formula": "SiGe", "defect": "B on a site of Si next to a vacancy of Si", "symbol": "B_Si–v_Si", "charge": 0, "spin_S": "1/2", "method": "Every coupling is calculated by DFT, and not measured, in the plane-wave PAW program VASP 6.6.1 (a patched build), with the tensors as in Szász, Hornos, Marsman and Gali (Phys. Rev. B 88, 075202). Each is under its method's name: the screened hybrid HSE06; DD-PBE0, an unscreened hybrid with a share of 1/ε∞ = 0.081 of exact exchange (with ε∞ from HSE06 in our DFT code); the meta-GGA r²SCAN; or the GGA PBEsol. With less exact exchange a trapped carrier tends to spread further. The cell has 216 sites, on r²SCAN's lattice from our DFT code, with the Γ point alone, a cutoff of 400 eV and the PAW files B, Ge_GW and Si_GW. The starting structure and the spin came from an earlier search over sites, shapes and spins, in r²SCAN and HSE06 in our DFT code. HSE06 relaxed it at that spin, aiming at forces under 0.05 eV/Å. Each method was then made self-consistent at that one structure and spin, from HSE06's orbitals. To show the one k-point's error, which is probably smaller in the hybrids, PBEsol was also run on a 2×2×2 Monkhorst–Pack mesh. The contact term includes VASP's perturbative term for the core's polarisation at B, which VASP finds with a GGA's potential in every method. It leaves out the frozen core's polarisation at Ge and Si. No quadrupole coupling is given for Ge, as the field gradient there depends too much on the PAW file or on spin–orbit coupling. The calculation is scalar-relativistic, with no spin–orbit coupling, and so has no g shift and no orbital term. It has no vibrations either. Nuclear spins, moments and abundances are from EasySpin's table, after Stone (IAEA INDC(NDS)-0658 and 0650).", "lab_check": "For nuclei other than transition-metal guests' own, the method passed its check against 73 measured couplings of 45 centres: HSE06's median error in a coupling's size was 7%, with 65 within 30%. DD-PBE0's was 7%, r²SCAN's 10% and PBEsol's 19%. HSE06's median error in 16 measured quadrupole couplings' sizes was 8%, and 58 of 71 centres had the point group of their source's model. Signs weren't checked, and many of the measured values were read from abstracts or from others' tables. Another 8 measured centres have no finished calculation.", "known_error": "In tests in HSE06 on a few centres, the largest coupling of the atom with the most spin changed by up to 7% in a cell twice as large (5 centres, in SiC, AlN, Si₃N₄ and HfO₂), by up to 3% with a higher cutoff and finer grids (9 centres), and by under 1% when relaxed further (10). In the first two of those tests, weaker couplings changed by up to 11% and 6%. All of those were at the Γ point. For five more centres in smaller cells of InGaZnO₄, In₂O₃ and ZnO, three of them at a mean-value point, the higher cutoff and finer grids changed none by over 4%. In narrower gaps the spin reaches further, and the errors are larger: for Se⁺ in Si, in PBEsol, 512 sites on a mesh changed the nearest Si's coupling by about 20%, and a weaker one by over a factor of two. Each PAW file was tested on a few small radicals or free ions, against all-electron X2C in PySCF in the same functional, with the coupling's operator by our own code. Each isotope below has VASP's error in a for the worst test with s-like spin, and for the worst with pure p or d spin, whose a comes from polarisation alone, where there was such a test. Those errors are percentages of the all-electron HSE06 value, and a positive one lies on the side away from zero. With p or d spin, much of r²SCAN's and PBEsol's difference from HSE06 in a is this error in the core's treatment, so b and the atoms' spins compare the functionals more fairly. The field gradients weren't tested in that way. Quadrupole couplings of B, Zn, Ga, Ge and In may be somewhat off. Searching 61 defects again, with three times the random moves, found a lower state at 7 of their 183 stable charges (4%).", "definitions": "Couplings are for H = S·A·I, with the state's whole spin S, and include the sign of the isotope's magnetic moment. The isotropic part a is the contact term. The axial part b is half of the dipolar principal value of largest size, so an axial tensor has a + 2b along its axis and a − b across it. At g = 2, 28.0 MHz splits a line by 1 mT. Vzz is the electric field gradient's principal value of largest size, and η is |Vxx − Vyy|/|Vzz|. In the methods other than HSE06, b and Vzz are from the principal values whose axes lie nearest to HSE06's. An atom's spin is the net spin, in electrons, of all the space that is nearer to it than to any other atom, so a vacancy's is shared among its neighbours. The parts by angular momentum are those within its PAW sphere, which misses much of a diffuse orbital and can take in some of a neighbour's. Places are in Å from the defect's middle. They and the axes are in the Cartesian frame of the primitive cell below. A small v is a vacancy.", "notes": ["In PBEsol on the mesh a level is partly filled, or a filled one lies above an empty one, so there the state isn't a gapped ground state at this spin."], "structure_in_HSE06": {"in_words": "One B lies on a 4-fold site of Si, with 4 Ge at 2.07 to 2.18 Å. A 4-fold site of Si is empty, 3.95 Å from the B.", "atoms_as_element_x_y_z_spin": ["B -1.40 1.40 -0.02 0.01", "Ge -0.32 0.32 1.38 -0.01", "Ge -0.14 2.63 -1.23 0.00", "Ge -2.63 0.14 -1.23 0.00", "Ge 2.59 -0.17 -1.31 0.06", "Ge 0.17 -2.59 -1.32 0.06", "Ge -2.63 2.63 1.29 0.00", "Ge 2.74 -2.74 1.34 0.42"]}, "spin_on_all_atoms_by_element": {"HSE06": {"B": 0.01, "Ge": 0.71, "Si": 0.28}, "DD-PBE0": {"B": 0.01, "Ge": 0.67, "Si": 0.32}, "r²SCAN": {"B": 0.01, "Ge": 0.69, "Si": 0.3}, "PBEsol": {"B": 0.01, "Ge": 0.63, "Si": 0.36}, "PBEsol on the mesh": {"B": 0.0, "Ge": 0.66, "Si": 0.34}}, "isotopes": {"¹¹B": {"I": "3/2", "γ/2π_MHz/T": 13.663, "Q_barn": 0.04059, "natural_abundance_percent": 80.1, "tests_on_radicals": {"with s-like spin": {"all_electron_a_in_HSE06_MHz": 375, "VASP's_error_percent": {"HSE06": 1, "r²SCAN": 2, "PBEsol": 4}}, "with pure p spin": {"all_electron_a_in_HSE06_MHz": -22.0, "VASP's_error_percent": {"HSE06": 99, "r²SCAN": -81, "PBEsol": 5}}, "VASP's_error_in_b_in_HSE06_percent": 2}}, "⁷³Ge": {"I": "9/2", "γ/2π_MHz/T": -1.49, "Q_barn": -0.19, "natural_abundance_percent": 7.73, "tests_on_radicals": {"with s-like spin": {"all_electron_a_in_HSE06_MHz": -209, "VASP's_error_percent": {"HSE06": 1, "r²SCAN": -2, "PBEsol": 1}}, "with pure p spin": {"all_electron_a_in_HSE06_MHz": -60.2, "VASP's_error_percent": {"HSE06": -3, "r²SCAN": -14, "PBEsol": 0}}, "VASP's_error_in_b_in_HSE06_percent": 1}}, "²⁹Si": {"I": "1/2", "γ/2π_MHz/T": -8.465, "natural_abundance_percent": 4.6832, "tests_on_radicals": {"with s-like spin": {"all_electron_a_in_HSE06_MHz": -416, "VASP's_error_percent": {"HSE06": 1, "r²SCAN": -5, "PBEsol": 2}}, "with pure p spin": {"all_electron_a_in_HSE06_MHz": -145, "VASP's_error_percent": {"HSE06": 3, "r²SCAN": -15, "PBEsol": 8}}, "VASP's_error_in_b_in_HSE06_percent": -1}}}, "about_the_shells": "No symmetry was imposed on the runs. The approximate point group has those of the crystal's operations that keep the nearby atoms within 0.07 Å (0.2 Å in a flexible network, if its bonds match), and the main spins and their couplings within 15%, in HSE06 or on a mesh if one was run. Spins and tensors are averaged over it, since the supercell and its k-point often have less symmetry than the defect. Where they split like nuclei by more than that, the group found is too low. A shell is the nuclei of one element that lie about as far from the defect's middle and whose principal values match within about 5% of the largest, by symmetry or by chance. Its values are their mean, and its place, neighbours and axis are those of one of them. Only the defect's own atoms, those with the most spin and the most strongly coupled are given, and none that lies nearly as close to the defect's image in the next cell. The values are for one frozen structure, whose spin can be gathered on fewer atoms than ESR finds. A real centre that hops or tunnels between like distortions shows their average, and one on another of the host's sites may differ.", "approximate_point_group": "Cs", "shells": [{"nucleus": "¹¹B", "count": 1, "role": "the defect's own", "place_Å": "-1.40 1.40 -0.02", "from_the_nearest_atom_with_the_most_spin_Å": 6.01, "neighbours": "4 Ge at 2.07 to 2.18 Å", "spin_on_each_atom": {"HSE06": 0.005, "DD-PBE0": 0.006, "r²SCAN": 0.006, "PBEsol": 0.007, "PBEsol on the mesh": 0.003}, "spin_in_its_sphere_in_HSE06": {"p": 0.003}, "isotropic_a_MHz": {"HSE06": 0.9, "DD-PBE0": 0.76, "r²SCAN": 1.72, "PBEsol": 0.69, "PBEsol on the mesh": 1.25}, "core's_part_of_a_in_HSE06_MHz": -0.59, "axial_b_MHz": {"HSE06": 0.5, "DD-PBE0": 0.57, "r²SCAN": 0.57, "PBEsol": 0.63, "PBEsol on the mesh": 0.29}, "principal_values_in_HSE06_MHz": [1.89, 0.47, 0.32], "axis_of_b_in_HSE06": "-0.63 0.63 -0.44", "quadrupole_coupling_eQVzz/h_MHz": {"HSE06": 0.53, "DD-PBE0": 0.51, "r²SCAN": 0.53, "PBEsol": 0.48, "PBEsol on the mesh": 0.47}, "η_in_HSE06": 0.36}, {"nucleus": "⁷³Ge", "count": 1, "role": "the one with the most spin in HSE06", "place_Å": "2.74 -2.74 1.34", "neighbours": "3 Si at 2.40 to 2.41 Å", "spin_on_each_atom": {"HSE06": 0.418, "DD-PBE0": 0.348, "r²SCAN": 0.384, "PBEsol": 0.276, "PBEsol on the mesh": 0.253}, "spin_in_its_sphere_in_HSE06": {"s": 0.051, "p": 0.188, "d": -0.001}, "isotropic_a_MHz": {"HSE06": -174, "DD-PBE0": -148, "r²SCAN": -157, "PBEsol": -127, "PBEsol on the mesh": -110}, "axial_b_MHz": {"HSE06": -19.5, "DD-PBE0": -16.2, "r²SCAN": -18.3, "PBEsol": -12.6, "PBEsol on the mesh": -11.5}, "principal_values_in_HSE06_MHz": [-213, -154, -154], "axis_of_b_in_HSE06": "0.57 -0.57 0.60"}, {"nucleus": "⁷³Ge", "count": 2, "caution": "Some of these results are doubtful; see the notes after them.", "place_Å": "2.59 -0.17 -1.31", "from_the_nearest_atom_with_the_most_spin_Å": 3.7, "neighbours": "3 Si at 2.41 to 2.46 Å", "spin_on_each_atom": {"HSE06": 0.062, "DD-PBE0": 0.06, "r²SCAN": 0.062, "PBEsol": 0.056, "PBEsol on the mesh": 0.096}, "spin_in_its_sphere_in_HSE06": {"s": 0.01, "p": 0.025, "d": 0.002}, "isotropic_a_MHz": {"HSE06": -35.2, "DD-PBE0": -33.5, "r²SCAN": -37.6, "PBEsol": -31.8, "PBEsol on the mesh": -59.2}, "axial_b_MHz": {"HSE06": -2.78, "DD-PBE0": -2.7, "r²SCAN": -2.86, "PBEsol": -2.45, "PBEsol on the mesh": -4.0}, "principal_values_in_HSE06_MHz": [-40.7, -32.8, -32.0], "axis_of_b_in_HSE06": "-0.40 -0.60 0.69", "notes_on_the_results": {"caution": ["Between the one k-point and the mesh, PBEsol differs by over a third in this shell's largest hyperfine coupling, so every method is rough there."]}}, {"nucleus": "²⁹Si", "count": 2, "place_Å": "1.32 1.35 -2.68", "from_the_nearest_atom_with_the_most_spin_Å": 5.91, "neighbours": "4 Ge at 2.39 to 2.44 Å", "spin_on_each_atom": {"HSE06": 0.032, "DD-PBE0": 0.032, "r²SCAN": 0.033, "PBEsol": 0.031, "PBEsol on the mesh": 0.03}, "spin_in_its_sphere_in_HSE06": {"s": 0.002, "p": 0.013, "d": 0.001}, "isotropic_a_MHz": {"HSE06": -16.1, "DD-PBE0": -14.1, "r²SCAN": -19.5, "PBEsol": -13.2, "PBEsol on the mesh": -19.5}, "axial_b_MHz": {"HSE06": -4.26, "DD-PBE0": -4.35, "r²SCAN": -4.36, "PBEsol": -4.22, "PBEsol on the mesh": -3.28}, "principal_values_in_HSE06_MHz": [-24.6, -12.1, -11.6], "axis_of_b_in_HSE06": "-0.53 0.60 -0.60"}, {"nucleus": "²⁹Si", "count": 2, "place_Å": "1.42 -4.15 2.78", "from_the_nearest_atom_with_the_most_spin_Å": 2.41, "neighbours": "4 Ge at 2.40 to 2.41 Å", "spin_on_each_atom": {"HSE06": 0.046, "DD-PBE0": 0.045, "r²SCAN": 0.042, "PBEsol": 0.042, "PBEsol on the mesh": 0.035}, "spin_in_its_sphere_in_HSE06": {"s": 0.001, "p": 0.011, "d": 0.003}, "isotropic_a_MHz": {"HSE06": -10.8, "DD-PBE0": -10.8, "r²SCAN": -14.2, "PBEsol": -10.5, "PBEsol on the mesh": -15.7}, "axial_b_MHz": {"HSE06": -4.56, "DD-PBE0": -4.34, "r²SCAN": -4.38, "PBEsol": -3.86, "PBEsol on the mesh": -3.0}, "principal_values_in_HSE06_MHz": [-19.9, -7.34, -5.17], "axis_of_b_in_HSE06": "-0.45 -0.59 0.67"}, {"nucleus": "²⁹Si", "count": 2, "place_Å": "1.40 -6.95 5.57", "from_the_nearest_atom_with_the_most_spin_Å": 6.11, "neighbours": "4 Ge at 2.40 to 2.41 Å", "spin_on_each_atom": {"HSE06": 0.018, "DD-PBE0": 0.019, "r²SCAN": 0.019, "PBEsol": 0.018, "PBEsol on the mesh": 0.015}, "spin_in_its_sphere_in_HSE06": {"s": 0.001, "p": 0.007}, "isotropic_a_MHz": {"HSE06": -11.0, "DD-PBE0": -11.2, "r²SCAN": -13.5, "PBEsol": -12.1, "PBEsol on the mesh": -14.8}, "axial_b_MHz": {"HSE06": -2.37, "DD-PBE0": -2.38, "r²SCAN": -2.43, "PBEsol": -2.16, "PBEsol on the mesh": -1.52}, "principal_values_in_HSE06_MHz": [-15.8, -8.9, -8.46], "axis_of_b_in_HSE06": "0.46 0.63 -0.63"}, {"nucleus": "⁷³Ge", "count": 2, "place_Å": "2.79 -5.55 4.18", "from_the_nearest_atom_with_the_most_spin_Å": 4.0, "neighbours": "4 Si at 2.40 to 2.41 Å", "spin_on_each_atom": {"HSE06": 0.035, "DD-PBE0": 0.033, "r²SCAN": 0.034, "PBEsol": 0.03, "PBEsol on the mesh": 0.026}, "spin_in_its_sphere_in_HSE06": {"s": 0.003, "p": 0.019, "d": 0.001}, "isotropic_a_MHz": {"HSE06": -9.88, "DD-PBE0": -8.75, "r²SCAN": -10.3, "PBEsol": -7.74, "PBEsol on the mesh": -9.23}, "axial_b_MHz": {"HSE06": -2.15, "DD-PBE0": -2.01, "r²SCAN": -2.15, "PBEsol": -1.75, "PBEsol on the mesh": -1.4}, "principal_values_in_HSE06_MHz": [-14.2, -7.91, -7.55], "axis_of_b_in_HSE06": "0.54 -0.59 0.60"}, {"nucleus": "²⁹Si", "count": 1, "place_Å": "6.96 -6.96 0.02", "from_the_nearest_atom_with_the_most_spin_Å": 6.1, "neighbours": "4 Ge at 2.41 Å", "spin_on_each_atom": {"HSE06": 0.015, "DD-PBE0": 0.014, "r²SCAN": 0.014, "PBEsol": 0.014, "PBEsol on the mesh": 0.012}, "spin_in_its_sphere_in_HSE06": {"s": 0.001, "p": 0.005}, "isotropic_a_MHz": {"HSE06": -10.0, "DD-PBE0": -10.4, "r²SCAN": -11.5, "PBEsol": -11.1, "PBEsol on the mesh": -10.7}, "axial_b_MHz": {"HSE06": -1.81, "DD-PBE0": -1.71, "r²SCAN": -1.77, "PBEsol": -1.44, "PBEsol on the mesh": -1.24}, "principal_values_in_HSE06_MHz": [-13.6, -8.48, -7.95], "axis_of_b_in_HSE06": "0.61 -0.61 -0.51"}], "agreement_between_methods": {"about": "Each is against HSE06. The overlap is 1 − Σ|s − s′|/Σ(|s| + |s′|) over all atoms, and is 1 where their spins are the same. The counts and the mean are over the shells above that have a principal value of 5 MHz or more in HSE06, and the mean is of the changes' sizes, in the principal value whose axis lies nearest to that of HSE06's largest.", "DD-PBE0": {"overlap_of_the_atoms'_spins": 0.92, "shells_with_the_same_sign_of_a": "7 of 7", "same_strongest_shell": true, "mean_change_in_the_largest_principal_value_percent": 6}, "r²SCAN": {"overlap_of_the_atoms'_spins": 0.95, "shells_with_the_same_sign_of_a": "7 of 7", "same_strongest_shell": true, "mean_change_in_the_largest_principal_value_percent": 11}, "PBEsol": {"overlap_of_the_atoms'_spins": 0.82, "shells_with_the_same_sign_of_a": "7 of 7", "same_strongest_shell": true, "mean_change_in_the_largest_principal_value_percent": 12}}, "host_crystal": {"space_group": "F-43m", "primitive_cell_Å": ["2.7734 -2.7734 0.0000", "-2.7734 0.0000 -2.7734", "2.7734 2.7734 0.0000"], "supercell_matrix": [[3, 6, 3], [3, 0, 3], [3, 0, -3]], "nearest_image_Å": 16.6}, "run_times": ["a rough start in PBEsol or PBEsol+U, an HSE06 relaxation, and the couplings in HSE06 and then in the three other methods, and in PBEsol on a mesh, in VASP (215 atoms): 7,344 s on 32 vCPUs (Intel Xeon)."]}